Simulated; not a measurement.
{"fragment": "CH3OH", "formula": "CH4O", "covered_by": "CO*, 10 in the cell, or 9.4 a nm²", "face": "Rh(211)", "about": "Part of a network of reactions for the thermal atomic layer deposition of Rh on itself. The slab was cut from the crystal at rev-vdW-DF2's lattice (a = 3.811 Å), and is 8.4 Å thick, with its lowest 50% of atoms held. It has (111) terraces three atoms wide, between (100) steps. In rev-vdW-DF2's tests of this slab with Cl, CO and an adatom, a finer k-mesh than the energies' moved an energy of adsorption by up to 0.02 eV (1.3%), a wider cell (where the site was the same) by 0.006 eV (0.4%), and more held layers by 0.03 eV (1.7%), where the percentages are of those energies' mean size. The clean slab has no moment in rev-vdW-DF2, but r²SCAN+rVV10 has a magnetic state that is 2 meV an atom lower, which isn't used.", "method": "Plane-wave PAW DFT in our DFT code. rev-vdW-DF2 made the structures and vibrations, from starts that learned potentials proposed, and r²SCAN+rVV10, optB88-vdW and RPBE are single points on those structures. optB88-vdW is close kin to rev-vdW-DF2, so their agreement shows little. RPBE has no dispersion, so it binds large fragments too weakly, to the slab and to each other. A star marks what is adsorbed. Energies are electronic, with no zero-point energy unless they say so. PET-MAD ran with D3 dispersion. The slab is Rh72, with its lowest 36 atoms held, in a cell of 1.07 nm² by 25 Å, with a dipole correction. Its k-mesh is 2×2 shifted for structures and 3×3 for energies, which are extrapolated from a Gaussian smearing of 0.2 eV. Each energy had a search for lower electronic states. rev-vdW-DF2's also tested for a magnet, and the other methods have spin only where it found one. In a bond or a structure the slab's atoms are marked (s) and the layer's (l), and z is from the slab's highest atom under the layer alone. Atoms count as bonded within 1.22 times the sum of their covalent radii plus 0.1 Å, and hollows of different stacking aren't told apart. Wavenumbers are with the slab held still, so by the reduced mass the stretch of a bond to one of its atoms is too low, by up to about half where that atom is much the lighter. The layer is held still too, so the stretch of a heavy atom's bond to one of its light atoms can be several times too low. The layer's copies are spectators, and whatever the equation names is added to them. Every structure has that same count, which stay whole on the slab but are arranged anew, and its energy is taken against the layer alone, as its own search arranged it, which needn't be the lowest way. What is added can squeeze the spectators into the rest of a small cell, which can cost more than on a wide face at this coverage. Only a metal atom that is added, bare or in a complex, may bond to spectators, and not if one of its ligands is their like. Any other bond to one counts as another species, and so as another step. Whether such a layer would form, or last at a process's temperature, isn't tested here.", "the_layer_alone_in_rev-vdW-DF2": {"copies_by_their_bonds": {"C to 2 Rh": 7, "C to 1 Rh": 2, "C to 3 Rh": 1}}, "known_errors": ["Against 9 binding energies of H, O and small molecules on Ru, Rh and Ir, derived from measurements, the mean absolute error was 0.33 eV (29% of the mean size) in rev-vdW-DF2, 0.49 (43%) in r²SCAN+rVV10, 0.33 (29%) in optB88-vdW and 0.29 (25%) in RPBE. In rev-vdW-DF2, all of them were too strong. RPBE's error is mostly that of NH₃ and two alkanes, which it binds too weakly or not at all. In rev-vdW-DF2, 7 differences between them of over 0.2 eV (0.61 on average) were 25% off, and 100% had the right sign. So rev-vdW-DF2 missed our pass mark (0.2 eV and 25%, with differences under 50% off and 85% right in sign). Trends between faces are barely tested. No measured case had a halogen, a precursor or a large ligand, or was on Mo or a compound.", "That check is of clean faces. Among spectators only two values were checked, water's binding among O on Ru and CO's barrier to burning among O on Rh (with 0.44 of a layer, against the measured 0.5), and the mean absolute error was 0.18 eV (20% of the mean size) in rev-vdW-DF2, 0.33 (37%) in r²SCAN+rVV10, 0.18 (21%) in optB88-vdW and 0.27 (30%) in RPBE. These are too few for a pass.", "A lower arrangement may exist. A fragment that is no step's reactant has seldom had such a start.", "Of 161 random states and tops on covered faces, a search twice as long from another seed found one lower by over 0.1 eV for 29 (18%), by 1.12 eV at most, and only a higher one for 25. It found one for 1 of the 2 that had none.", "In 14 random cases with no spin in the narrower cells, VASP's r²SCAN+rVV10 gave the saddles' heights over their two ends within 0.008 eV of this program's on average (1.0% of their mean size), and 0.04 eV at worst."], "search": "The learned potential PET-MAD relaxed 68 starts, and then 32 changes to the lowest. Another learned potential relaxed the lowest again. DFT relaxed 5 of the proposed structures.", "reaction": "CH3OH(g) → CH3OH*", "its_energy_eV": {"covered": {"rev-vdW-DF2": -0.76, "r²SCAN+rVV10": -0.97, "optB88-vdW": -0.74, "RPBE": 0.46, "range": "1.43 eV, 195% of their mean size (0.23 eV without RPBE)", "signs": "differ, but only by RPBE's"}, "clean": {"rev-vdW-DF2": -0.82, "r²SCAN+rVV10": -0.98, "optB88-vdW": -0.85, "RPBE": -0.2}}, "rise_from_the_clean_face_eV": {"rev-vdW-DF2": 0.06, "r²SCAN+rVV10": 0.01, "optB88-vdW": 0.12, "RPBE": 0.67, "range": "0.66 eV, 307% of their mean size (0.11 eV without RPBE)", "signs": "too near zero to tell"}, "in_rev-vdW-DF2": {"bonded": "O to 1 Rh", "bonded_on_the_clean_face": "O to 1 Rh", "bonds_to_the_slab_Å": {"O5–Rh(s)": [2.21]}, "own_bonds_Å": {"C1–H2": 1.09, "C1–H3": 1.1, "C1–H4": 1.1, "C1–O5": 1.46, "O5–H6": 0.98}, "bader_charge_e": 0.13, "bader_charges_e": {"C1": 0.42, "H2": 0.06, "H3": 0.07, "H4": 0.05, "O5": -1.05, "H6": 0.58}, "work_function_eV": {"the_layer_alone": 6.87, "with_it": 6.57}, "wavenumbers_cm-1": "96 129 142 177 204 280 451 936 1054 1122 1309 1415 1433 1444 2979 3060 3084 3564", "to_the_nearest_spectators_Å": ["H3–O(l) 2.47", "H6–O(l) 2.60", "H2–O(l) 2.60"], "structure_Å": "C1 0.00 0.00 2.44; H2 0.74 -0.77 2.20; H3 -0.64 -0.35 3.26; H4 0.49 0.94 2.71; O5 -0.83 0.17 1.26; H6 -1.59 0.74 1.48; Rh(s) -0.15 0.55 -0.82; O(l) -2.26 -2.04 2.48; O(l) -3.95 1.83 1.41; O(l) 1.92 -2.96 1.43"}, "run_times": ["a search for a fragment's layers with the learned potential PET-MAD (116 atoms): 4,606 s on 16 vCPUs (AMD EPYC).", "anneals by molecular dynamics, and relaxations with a learned potential, and not DFT (92 atoms): 106 s on one shared H100.", "relaxations with a learned potential, and not DFT, 2 runs (92 to 98 atoms): 2 to 3 s each on one shared H100.", "rev-vdW-DF2 relaxation of a slab in our DFT code, 10 runs (92 to 98 atoms): 124 to 393 s each on 16 vCPUs (AMD EPYC, Intel Xeon).", "rev-vdW-DF2 single point on a slab in our DFT code, with a search for lower electronic states, 3 runs (92 to 98 atoms): 31 to 1,008 s each on 16 vCPUs (AMD EPYC, Intel Xeon).", "a search for a fragment's poses with the learned potential PET-MAD (78 atoms): 266 s on 16 vCPUs (Intel Xeon).", "a search for a fragment's poses among spectators with the learned potential PET-MAD (98 atoms): 476 s on 16 vCPUs (AMD EPYC).", "r²SCAN+rVV10 single point on a slab in our DFT code, with a search for lower electronic states, 2 runs (92 to 98 atoms): 217 to 649 s each on 16 vCPUs (AMD EPYC, Intel Xeon).", "optB88-vdW single point on a slab in our DFT code, with a search for lower electronic states, 2 runs (92 to 98 atoms): 87 to 137 s each on 16 vCPUs (Intel Xeon).", "RPBE single point on a slab in our DFT code, with a search for lower electronic states, 2 runs (92 to 98 atoms): 42 to 92 s each on 16 vCPUs (AMD EPYC).", "rev-vdW-DF2 force constants of an adsorbate by finite differences in our DFT code (98 atoms): 920 s on 16 vCPUs (AMD EPYC)."]}